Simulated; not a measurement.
{"material": "amorphous Si₅₃Mg₄₇ oxide", "nominal_atomic_percent": {"Mg": 18.58, "O": 60.47, "Si": 20.95}, "how_its_cells_were_made": "The learned potential PET-MAD-S 1.6 cooled 6 melts of about 100 atoms (starting temperature 3400 to 4000 K) at 75 to 88 K/ps, with its pressure corrected to DFT's, to 45% of their starting temperature, and then to 300 K in a few ps. VASP, in r²SCAN+rVV10 without spin, then relaxed each glass's atoms and volume at 0 K. Springs kept the hot anions from pairing. So fast a quench leaves more disorder than a real glass has, and the composition may really crystallise or unmix.", "cell": "Number 2 of 6. One cell's values scatter about the glass's.", "atoms_in_the_cell": {"Mg": 18, "O": 60, "Si": 21}, "structure": {"method": "A learned potential's quench, last relaxed in r²SCAN+rVV10 by our DFT code.", "cubic_cell_side_angstrom": 10.896, "positions_angstrom": {"Mg": [[9.95, 1.87, 10.81], [10.75, 9.42, 3.85], [0.94, 5.95, 8.29], [1.57, 4.42, 0.44], [9.17, 5.89, 6.53], [2.61, 0.42, 3.68], [10.08, 4.87, 2.86], [10.59, 0.49, 5.94], [5.16, 2.86, 3.66], [6.79, 2.45, 10.14], [8.11, 9.35, 6.43], [8.85, 7.66, 9.08], [3.68, 5.3, 2.64], [3.16, 6.87, 10.21], [8.71, 7.74, 1.43], [8.25, 2.25, 6.97], [0.02, 10.15, 10.7], [5.03, 4.63, 10.75]], "O": [[6.44, 9.98, 5.8], [9.73, 0.34, 9.63], [4.2, 1.35, 2.85], [8.89, 0.3, 6.95], [1.05, 4.36, 2.32], [3.19, 2.3, 9.17], [4.47, 8.18, 5.24], [9.58, 5.86, 4.45], [6.14, 5.8, 1.14], [4.18, 3.95, 7.39], [8.19, 7.57, 5.66], [10.22, 0.35, 3.95], [2.43, 8.61, 9.77], [2.79, 7.07, 3.58], [7.86, 7.18, 10.67], [8.14, 6.08, 8.21], [3.97, 10.59, 5.03], [1.64, 0.19, 9.73], [3.45, 5.91, 5.85], [1.28, 1.86, 3.12], [0.87, 6.01, 10.29], [7.5, 4.02, 6.89], [10.14, 2.4, 6.33], [10.67, 0.57, 1.31], [5.16, 10.83, 0.9], [8.17, 9.39, 8.51], [10.07, 6.23, 1.43], [7.42, 6.8, 3.13], [1.8, 7.97, 5.97], [1.5, 7.53, 1.38], [1.66, 3.01, 7.22], [5.61, 9.62, 3.3], [1.73, 9.53, 3.16], [3.78, 8.68, 1.69], [3.85, 1.61, 6.67], [9.35, 8.31, 3.21], [8.04, 4.43, 2.37], [0.89, 2.7, 10.5], [3.29, 10.23, 7.69], [10.3, 8.31, 10.84], [2.93, 6.01, 8.39], [6.42, 4.24, 9.38], [0.83, 9.63, 7.89], [10.58, 7.36, 7.63], [1.69, 0.42, 5.65], [3.22, 3.67, 3.65], [5.26, 2.62, 0.57], [7.53, 1.34, 8.74], [8.21, 2.42, 0.62], [6.3, 8.49, 1.09], [5.52, 4.81, 3.37], [0.83, 3.84, 4.83], [5.62, 5.96, 7.48], [9.68, 2.64, 2.7], [5.09, 6.9, 10.09], [10.4, 9.27, 5.74], [6.94, 2.18, 3.12], [2.93, 1.4, 0.69], [10.79, 4.85, 7.1], [3.34, 5.2, 0.67]], "Si": [[6.31, 7.15, 0.13], [4.07, 5.56, 7.33], [0.44, 8.5, 6.78], [2.17, 9.8, 8.79], [4.46, 1.39, 1.26], [5.21, 9.47, 1.76], [8.54, 0.07, 8.55], [0.37, 3.52, 6.36], [10.65, 1.29, 2.75], [3.11, 7.34, 5.22], [8.67, 7.18, 4.19], [0.22, 7.0, 0.5], [1.66, 3.44, 3.51], [3.13, 0.21, 6.33], [8.07, 2.77, 2.2], [2.13, 1.68, 10.23], [3.19, 2.74, 7.6], [6.77, 5.42, 2.6], [6.91, 5.04, 8.02], [5.26, 9.57, 4.89], [2.42, 8.27, 2.46]]}}, "density": {"method": "The volume that VASP's r²SCAN+rVV10 gave after the learned potential's quench.", "known_error": "It was 4% from the measured density (root mean square) in 45 oxide glasses and dense films.", "g_per_cm3": 2.55}, "thermal_conductivity": {"method": "Calculated by the harmonic theory of Allen and Feldman, in r²SCAN+rVV10 without spin, by our plane-wave PAW DFT code. That relaxed the cell's atoms again at its volume, to 0.003 eV/Å, and found its force constants by perturbation theory, at 500 eV and Γ. They were interpolated to 4×4×4 wavevectors, with the long-ranged forces of the Born charges. A mode's diffusivity sums its couplings to the others by the heat flux, and we gave that sum's delta function a Gaussian's standard deviation of 1.4 meV, which is four spacings of the lower half of the modes. The modes have Bose–Einstein statistics, and the structure is frozen at every temperature. Anharmonicity, the long free paths of sound waves, any electrons' heat and a film's interfaces are left out.", "known_error": "It usually reads low, and it failed its check on films. For about 55 bulk oxide glasses at room temperature, it gave a median 0.8 of the measured value, and 0.65 to 1.1 for eight in ten. About a quarter of those were measured as diffusivities, which we multiplied by our own heat capacities. For 19 oxide and nitride films the median was 0.8 too, but that range was 0.5 to 1.6, and it predicted the changes between one laboratory's films no better than assuming none. In–Zn and In–Ga–Zn oxides read 0.45 to 0.75, and no oxide of Hf or Zr could be checked. Other temperatures are nearly unchecked, and the cold values can be much lower still, as Si₃N₄'s was at 100 K.", "at_300_k_w_per_m_k": 1.01, "along_x_y_and_z_at_300_k_w_per_m_k": [1.02, 1.08, 0.936], "by_temperature_w_per_m_k": {"100 K": 0.492, "150 K": 0.701, "200 K": 0.844, "250 K": 0.942, "300 K": 1.01, "400 K": 1.1, "500 K": 1.16, "600 K": 1.19}}, "dielectric_response": {"method": "Perturbation theory in r²SCAN+rVV10 by our DFT code, on a shifted 2×2×2 mesh, with the ions' part from the harmonic modes at Γ. One soft mode can dominate that part in a cell.", "known_error": "These weren't themselves checked against measurements. In 356 oxide cells both constants were a median 2% above those of a method in VASP, whose static constant erred by about 25% against measured oxides. That one was 1.6 to 1.8 times too high for five of nine films with much La or Zr, and only 0.4 to 0.6 of the four highest measured constants, those of Nb₂O₅, SrTa₂O₆, LaLuO₃ and a bismuth borate.", "electronic_dielectric_constant": 2.41, "static_dielectric_constant": 5.96, "mean_born_charges_e": {"Mg": 1.99, "O": -1.66, "Si": 3.05}}, "run_times": ["r²SCAN+rVV10 relaxation, perturbation theory with a field and Allen–Feldman sums in our DFT code (99 atoms): 417 s on 16 vCPUs (AMD EPYC)."]}